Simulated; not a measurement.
{"formula": "Mg2SiO4", "space_group": "Fd-3m", "property": "lattice thermal conductivity", "of": {"temperature_K": 600}, "method": {"name": "the phonons' Boltzmann equation with three-phonon, four-phonon and isotope scattering, and wave-like tunnelling between branches, on forces from r²SCAN", "program": "The DFT code, phono3py 4.13 and FourPhonon 1.3, with our own scripts for the force constants", "known_error": "In our test of r²SCAN near 300 K on 44 crystals that are bonded in three dimensions, it lay typically 13% above single crystals' measured values and 50% above polycrystals', and one in ten was off by a factor of 2."}, "notes": ["The crystal is taken as perfectly ordered, and any mixing of its elements on one kind of site, as in a solid solution, would usually lower the conductivity, and greatly if their masses differ widely.", "The conductivity is a mean over directions, for the perfect lattice as it is at 0 K, whether or not that survives to this temperature.", "The force constants were fitted to the forces in 44 randomly displaced supercells, with Born charges found by perturbation theory with r²SCAN.", "The strongest bonds set the cubic forces' share, which says little of a loosely held atom.", "The carriers' medians are weighted by the heat that each mode carries, and that of the free path needn't be the product of the other two. These medians follow whichever modes still carry the heat, so more scattering can raise them.", "Branches are counted from the lowest at each wavevector.", "The phonons' mesh has 729 wavevectors, and a listed mode's share of the heat is that of all its equivalent wavevectors together. The modes nearest Γ also stand for the longer waves that the mesh misses, so their shares, and those of the lowest frequencies, depend on the mesh.", "Tunnelling between branches is in the conductivity, and is left out of the shares of the heat and of the medians.", "The grains' walls are taken to scatter every phonon.", "Wavevectors q are in the reciprocal axes of the conventional cell.", "The remaining notes are on the crystal's structure and ground state.", "A real form can lie above another if it is made at high pressure or temperature. DFT can also misrank two forms, as r²SCAN puts rutile above anatase, and hcp Co above bcc.", "The gap in r²SCAN is typically 20 to 30% too narrow, by our tests."], "structure": {"origin_choice": 2, "cell": {"a": 8.061}, "sites": [["Mg", "16c", 0, 0, 0], ["Si", "8b", 0.375, 0.375, 0.375], ["O", "32e", 0.2558, 0.2558, 0.2558]], "relaxed_in": "r²SCAN", "starting_structure": "a calculated one from the Materials Project"}, "values": {"conductivity_W_per_m_K": 15, "isotopically_pure_conductivity_W_per_m_K": 15, "conductivity_in_100_nm_grains_W_per_m_K": 11, "frequency_below_which_heat_is_carried_in_100_nm_grains_cm-1": {"50%": 194, "90%": 390}, "percent_of_heat_by_the_lowest_three_branches_in_100_nm_grains": 59, "lattice_thermal_diffusivity_mm2_per_s": 3.8, "isochoric_heat_capacity_MJ_per_m3_K": 3.92, "heat_carriers": {"median_free_path_nm": 22, "median_speed_km_per_s": 5.8, "median_lifetime_ps": 3.3, "percent_of_heat_capacity_that_carries_half_the_heat": 1.2}, "frequency_below_which_heat_is_carried_cm-1": {"50%": 148, "90%": 353}, "percent_of_heat_by_frequency_cm-1": {"0 to 50": 5, "50 to 100": 29, "100 to 150": 16, "150 to 200": 16, "200 to 250": 9, "250 to 300": 9, "300 to 350": 5, "350 to 400": 4, "400 to 450": 1, "450 to 500": 3, "over 500": 2}, "percent_of_heat_by_branch": {"1": 19, "2": 31, "3": 19, "4": 2, "5": 3, "6": 4, "7 to 42": 20}, "modes_that_carry_the_most_heat": [{"branch": 3, "at": "q = (1/9, 1/9, 1/9)", "equivalent_wavevectors": 8, "frequency_cm-1": 82, "speed_km_per_s": 10, "lifetime_ps": 19, "percent_of_heat": 8.7}, {"branch": 2, "at": "q = (2/9, 0, 0)", "equivalent_wavevectors": 6, "frequency_cm-1": 57, "speed_km_per_s": 6.1, "lifetime_ps": 36, "percent_of_heat": 4.3}, {"branch": 1, "at": "q = (2/9, 0, 0)", "equivalent_wavevectors": 6, "frequency_cm-1": 57, "speed_km_per_s": 6.1, "lifetime_ps": 36, "percent_of_heat": 4.3}, {"branch": 2, "at": "q = (2/9, 2/9, 0)", "equivalent_wavevectors": 12, "frequency_cm-1": 81, "speed_km_per_s": 6.2, "lifetime_ps": 21, "percent_of_heat": 4.2}, {"branch": 2, "at": "q = (1/3, 1/9, 1/9)", "equivalent_wavevectors": 24, "frequency_cm-1": 91, "speed_km_per_s": 5.7, "lifetime_ps": 9.9, "percent_of_heat": 3.1}, {"branch": 2, "at": "q = (1/9, 1/9, 1/9)", "equivalent_wavevectors": 8, "frequency_cm-1": 46, "speed_km_per_s": 5.8, "lifetime_ps": 18, "percent_of_heat": 2.7}, {"branch": 1, "at": "q = (1/9, 1/9, 1/9)", "equivalent_wavevectors": 8, "frequency_cm-1": 46, "speed_km_per_s": 5.8, "lifetime_ps": 18, "percent_of_heat": 2.7}, {"branch": 3, "at": "q = (1/3, 1/9, 1/9)", "equivalent_wavevectors": 24, "frequency_cm-1": 150, "speed_km_per_s": 9.4, "lifetime_ps": 3.0, "percent_of_heat": 2.6}], "heat_capacity_weighted_anharmonic_linewidth_percent_of_frequency": 2.0, "cubic_forces_at_classical_thermal_displacements_percent_of_harmonic": 19, "four_phonon_percent_of_heat_carrying_phonons_scattering": 8, "tunnelling_percent_of_conductivity": 7}, "ground_state": {"method": "r²SCAN", "program": "dft", "energy_above_hull_meV_per_atom": 55, "magnetic_order": "none"}, "notes_on_the_results": {"notes": ["The conductivity would be 8% higher without four-phonon scattering, and 1% lower in the relaxation-time approximation.", "Our own correction for the longest sound waves, which phono3py's mesh samples poorly, gives 11% of the conductivity.", "Tunnelling isn't calculated again for the mean values without four-phonon scattering, with one isotope of each element and in grains, but is held at 1.0 W/(m K).", "By the fitted force constants, the lowest optical mode at Γ is 210 cm⁻¹, with 84% of its kinetic energy on Mg and 16% on O; and the lowest mode of the waves that double the cell, at L, is 188 cm⁻¹, moving the atoms mostly across the wavevector, with 44% of its kinetic energy on O, 29% on Mg and 27% on Si.", "A separate calculation of its harmonic spectrum, by frozen waves, found no imaginary mode at its own wavevectors.", "The remaining notes are on the crystal's structure and ground state.", "The crystal lies 55 meV per atom above another structure of this formula, a measured one (COD 9014297) in space group Pnma."]}, "run_times": {"this_property": ["Drawing of randomly displaced supercells: 1 s on 4 vCPUs (AMD EPYC).", "r²SCAN single point, 16 runs: from 13 s (42 atoms, 9 k-points) to 24 s (56 atoms, 9 k-points) on 4 vCPUs (AMD EPYC), summing to 4.8 min.", "r²SCAN single point, 32 runs: from 7 s (70 atoms, 6 k-points) to 17 s (56 atoms, 12 k-points) on 16 vCPUs (AMD EPYC), summing to 5.3 min.", "r²SCAN DFPT permittivity and Born charges with their ground state (14 atoms, 4×4×4 k-mesh, further k-points of its own for the field's response): 17 s on 4 vCPUs (Intel Xeon Platinum 8175M).", "phono3py and FourPhonon, phonon Boltzmann transport with three-phonon scattering and randomly sampled four-phonon processes, after a fit of force constants to given forces (14 atoms, 729 three-phonon q-points): 1.8 min on 16 vCPUs (Intel Xeon).", "Together these used 2.2 vCPU-hours."]}}